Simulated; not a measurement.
{"formula": "VPt3", "space_group": "Pmmn", "property": "magnetocrystalline anisotropy and orbital moments", "method": {"name": "r²SCAN with spin–orbit coupling, in the projected form, by second variation, summed by tetrahedra", "program": "dft", "known_error": "On 20 ferromagnetic metals in our tests, given their measured structures and orders, it had the measured easy direction for 16 and the anisotropy constant within a factor of two for 10, but another order can reverse its sign. r²SCAN has no unique form for spins that can tilt. On 60 random magnets with small cells, in the DFT code but with smearing, older PAW data and coarser k-meshes, the spin–orbit part in its multicollinear form, which we trust less, differed from the projected form's by a median of 21%, and had the other sign for 6. In the projected form, second variation came within 10% of self-consistent runs for 56 of the 58 of those that had both."}, "notes": ["In the calculated order, spins are opposed in half of the V–V pairs at 3.86 Å and in all at 4.45 Å. The real crystal's pattern can be another.", "With so heavy an element, second variation can be a third off a self-consistent result.", "The anisotropy is for 0 K, and includes the dipolar energy. We haven't tested the orbital moments against measurements.", "The remaining notes are on the crystal's structure and ground state.", "r²SCAN can give a metal moments that are too large, or that the real one lacks, and can choose the wrong order."], "values": {"anisotropy_constant_MJ_per_m3": 3.92, "anisotropy_energy_meV_per_magnetic_atom": 1.4, "easy_axis": "[1 0 0.13]", "hard_axis": "b", "direction_is_clear_of_the_k_point_error": true, "orbital_moments_μB": {"spins along [1 0 0.13]": {"V": 0.074}, "spins along [−0.15 0 1]": {"V": 0.078}}}, "structure": {"origin_choice": 2, "cell": {"a": 4.451, "b": 5.488, "c": 4.809}, "sites": [["V", "2a", 0.25, 0.25, 0.1622], ["Pt", "2b", 0.25, 0.75, 0.1568], ["Pt", "4e", 0.25, 0.0011, 0.667]], "relaxed_in": "r²SCAN", "starting_structure": "a calculated one from the Alexandria database"}, "ground_state": {"method": "r²SCAN", "program": "dft", "energy_above_hull_meV_per_atom": 23, "magnetic_order": "antiferromagnetic"}, "notes_on_the_results": {"notes": ["Spin–orbit coupling is added to the collinear state by second variation. In r²SCAN the spin moments within atomic spheres are V ±0.96 μB.", "The easiest direction is [1 0 0.13]. Spins along [−0.15 0 1] cost 1.44 meV per magnetic atom more, and along b, the hardest, 2.41. The barrier between the first two is K = 3.92 MJ/m³, to within about 0.37 from the k-points and how they are summed. The order has less symmetry than the crystal, and these directions are for one of its domains.", "In meV per magnetic atom, the energy along [−0.15 0 1] less that along [1 0 0.13] is made of +1.17 from spin–orbit coupling in second variation with smearing, +0.27 from removing the smearing and +0.00 from the dipolar fields between the atoms (without a sample's shape). Half the change in each element's spin–orbit energy is V −0.02, Pt +0.95. That splits what two elements cause together equally between them, and would add up to the first part if second order were exact.", "Orbital moments are means over a site's atoms, projected on orthogonalised (Löwdin) atomic orbitals, in second variation, and positive where parallel to the atom's spin.", "The dipolar part is summed over the spin density of the run without spin–orbit coupling. It leaves out each atom's field on itself, taking an atom to be all the points that lie nearest to it.", "In its projected form, r²SCAN sees the spin density only along the direction that is being tested, so a tilt of the spins away from that direction has no exchange field.", "The finest k-mesh has 5,184 points. The directions' energies are summed on it by tetrahedra, which have no smearing but converge more slowly with the k-mesh. The density, the spin and orbital moments and the elements' shares have a Gaussian smearing of 0.1 eV. The PAW data and the cutoff, of 627 eV, are the defaults of the DFT code.", "The remaining notes are on the crystal's structure and ground state.", "The crystal lies 23 meV per atom above another structure of this formula, a measured one (COD 1539289) in space group Pm-3m."]}, "run_times": {"this_property": ["r²SCAN single point (16 atoms, 192 k-points, spin-polarised): 22 s on 16 vCPUs (Intel Xeon).", "NumPy and SciPy, dipolar sum over the spin density: 4 s on 16 vCPUs (Intel Xeon).", "r²SCAN single point with force-theorem magnetic anisotropy, continued from the converged state, 2 runs (16 atoms, 192 k-points, spin-polarised): 7.6 min (1,536-point k-mesh for the non-self-consistent bands) and 17 min (5,184-point k-mesh for the non-self-consistent bands) on 16 vCPUs (Intel Xeon).", "Together these used 6.7 vCPU-hours."]}}